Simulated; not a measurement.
{"material": "amorphous SiO₂/largely crystalline HfO₂ with an oxide layer of 75% La and 25% P", "family": "dipole layers between amorphous silica and largely crystalline hafnia", "design": {"dopant": "La", "codopant": "P", "share": 25}, "added_cations_1e14_per_cm2": {"La": 5.44, "P": 1.81}, "method": "Learned potentials made this structure. NEP89 quenched the two films, and PET-MAD relaxed them, and then, with every mass set to 25 u, melted the middle of the stack at 5000 K, held it at 3200 K for 4.5 ps, cooled it to 1400 K in 9 ps and then to 100 K, and relaxed it. r²SCAN at 500 eV (PAW, Γ point, dipole correction) then relaxed it for up to 12 steps, towards 0.12 eV/Å. Atoms tagged 0 stayed where the potentials put them, and those tagged 2 moved as one body. The undoped stacks' and crystalline oxides' values were calculated beforehand in the DFT code, with the same PAW files. A threshold shift is the vacuum step of a blank, which is the same stack with a layer of HfO₂, less this stack's. In trials with P alone, no chain of bonds joined the silica to the hafnia in 3 of 16 cells. The shift of such a cell is that of two separate faces with the oxide between them, and not of a bonded gate stack.", "check_against_measurements": "This method missed its check: for six elements, differences between mean shifts were 0.32 V off, where 0.25 was allowed and predicting no change gives 0.44. That supports a large change's direction, and not its size. The other quantities are unchecked. No measured shift was compared for P.", "limits": "There is no silicon channel, gate metal or fixed charge, and the layer was put at the interface by hand. The potentials have no explicit long-range electrostatics. PET-MAD's energies favour large dipoles more than r²SCAN's do, so it probably exaggerates differences between layers. The slab's free faces can set its gap. The melt's height is fixed by an assumed volume for each oxide, which the added thickness mostly repeats.", "note": "This is one small glass. Its step scatters from glass to glass by 0.6 to 1.2 V, depending on the layer, so only the mean of many is a prediction. A state's shares are as the DFT code divides it among the atoms, and another division would give other shares.", "zero_of_the_shifts": "The blank only adds HfO₂ to HfO₂, which should shift nothing, yet its vacuum step lies 0.26 ± 0.05 V from that of the stack with no layer, for an unknown cause. So the zero of these shifts is unsure by about that much, and those from the blank were mostly more negative than the measured ones.", "threshold_shift_of_all_cells_V": {"mean": -0.515, "standard_error": 0.074, "cells": 128, "mean_from_the_stack_with_no_layer": -0.25}, "r2SCAN": {"vacuum_step_hafnia_less_silica_eV": 0.205, "slab_gap_eV": 4.017, "highest_filled_state_shares": {"Si": 0.0, "O": 0.95, "Hf": 0.05, "La": 0.0, "P": 0.0}, "lowest_empty_state_shares": {"Si": 0.22, "O": 0.69, "Hf": 0.0, "La": 0.09, "P": 0.0}, "threshold_shift_V": -1.713, "largest_force_left_eV_per_angstrom": 0.39, "dopants": {"La": {"effective_coordination_number": 4.34, "oxygen_bond_angstrom": 2.349, "share_of_its_oxygens_on_Si": 0.3, "share_of_its_oxygens_on_Hf": 0.4}, "P": {"effective_coordination_number": 3.94, "oxygen_bond_angstrom": 1.536, "share_of_its_oxygens_on_Si": 0.25, "share_of_its_oxygens_on_Hf": 0.12}}, "Si_O_Si_bridges": 44, "oxygens_on_one_Si": 9, "O_O_bonds": 0}, "structure_from_the_learned_potentials": {"cell_angstrom": [10.5, 10.5, 30.0], "elements": "Si O O O O O O Si O Si O O Si O Si Si O O O O O O O Si O Si Si Si O Si O O Si O Si O O O Si Si O O O O O O Si Si O O O O O O Si Si O O O O O Si Si O O O O Si O Si O Si O Hf Hf O Hf Hf Hf O O Hf Hf O O Hf Hf O Hf O O O O O O O Hf O Hf Hf O O O Hf O O O O O O Hf O O Hf O O O Hf O O O Hf O O O Hf O Hf O O O O O O O Hf Hf O Hf Hf O O O O La O O O La La La O O La O O O P O O O O O O La P", "tags": "0001010101010001011001101010100111000001011010011110001100101100101111101222212122212212112121222111122122112211111112222221122111212121122121111111111111111111111111", "positions_angstrom": [[4.192, 7.309, 6.381], [10.113, 2.678, 7.057], [5.676, 0.878, 5.259], [4.879, 4.504, 11.872], [7.445, 2.252, 6.765], [4.929, 5.917, 9.854], [2.158, 2.069, 6.536], [5.998, 8.41, 11.818], [2.629, 6.923, 6.154], [1.563, 0.557, 9.854], [1.363, 6.406, 8.482], [0.495, 4.776, 10.495], [7.486, 5.762, 8.716], [6.693, 7.176, 8.602], [5.198, 10.013, 6.078], [9.097, 0.218, 9.642], [8.448, 8.192, 6.515], [7.319, 5.252, 10.311], [2.058, 8.088, 12.906], [10.499, 6.681, 6.114], [5.989, 3.708, 5.391], [2.614, 3.563, 11.451], [0.62, 7.543, 10.693], [3.377, 1.341, 7.331], [0.544, 6.391, 14.516], [1.363, 6.176, 6.854], [2.726, 7.197, 17.041], [5.959, 2.256, 6.141], [5.932, 6.796, 12.154], [1.162, 3.162, 7.217], [6.44, 9.789, 7.099], [9.526, 7.106, 18.95], [1.251, 6.193, 10.073], [6.247, 7.106, 18.902], [8.837, 1.728, 7.362], [5.156, 6.067, 6.022], [8.263, 9.516, 8.918], [6.666, 4.734, 7.761], [5.213, 7.354, 9.219], [3.572, 4.202, 16.215], [4.788, 8.552, 5.475], [1.971, 9.902, 10.962], [2.698, 6.049, 10.803], [4.737, 2.256, 7.241], [10.256, 9.187, 12.442], [1.644, 3.34, 8.773], [6.424, 5.077, 6.167], [8.714, 9.624, 12.346], [7.621, 8.6, 11.769], [4.895, 4.605, 15.375], [2.433, 3.399, 15.319], [8.926, 6.031, 8.032], [8.643, 1.626, 8.969], [3.774, 10.405, 6.747], [5.896, 5.552, 11.109], [1.964, 6.843, 14.026], [4.245, 7.67, 7.979], [7.83, 5.786, 5.667], [5.278, 8.527, 10.337], [1.404, 4.589, 6.531], [6.463, 2.357, 13.493], [1.125, 8.69, 11.732], [8.938, 6.659, 6.522], [8.978, 0.225, 6.75], [4.151, 8.099, 17.194], [2.813, 1.052, 8.829], [2.906, 5.561, 16.816], [1.381, 3.397, 10.366], [0.999, 1.856, 10.699], [3.27, 4.997, 11.91], [2.852, 5.611, 13.331], [8.029, 9.513, 7.307], [7.928, 9.568, 21.068], [9.615, 1.479, 24.314], [4.367, 9.313, 23.213], [0.868, 7.874, 24.738], [6.116, 1.478, 24.315], [0.93, 3.07, 19.441], [9.615, 6.729, 24.313], [4.385, 9.575, 21.044], [2.617, 8.196, 22.921], [7.865, 9.316, 23.216], [2.616, 6.726, 24.31], [2.612, 4.331, 19.267], [0.863, 5.433, 24.68], [0.866, 4.062, 23.212], [9.59, 5.678, 20.57], [7.861, 5.435, 24.687], [2.599, 0.443, 20.609], [0.8, 9.544, 21.016], [7.867, 2.628, 24.74], [7.979, 2.373, 17.209], [6.116, 2.948, 22.925], [1.173, 7.734, 17.217], [7.867, 7.877, 24.741], [4.365, 7.874, 24.739], [7.864, 4.065, 23.214], [0.866, 1.601, 20.938], [7.889, 8.317, 19.477], [6.099, 0.513, 20.584], [9.782, 1.791, 19.01], [2.616, 2.946, 22.92], [4.364, 2.625, 24.739], [4.418, 8.367, 19.351], [7.861, 0.186, 24.689], [9.604, 0.226, 22.729], [7.994, 5.436, 16.262], [4.437, 6.867, 20.745], [0.868, 2.624, 24.738], [2.612, 0.222, 22.728], [2.676, 5.74, 20.612], [7.863, 6.871, 20.876], [4.457, 4.331, 21.033], [4.306, 3.015, 19.361], [2.575, 1.832, 19.11], [0.897, 6.834, 20.674], [8.746, 0.324, 11.23], [0.866, 9.312, 23.212], [9.615, 8.2, 22.925], [6.111, 0.225, 22.729], [0.863, 0.183, 24.682], [4.366, 4.063, 23.212], [2.613, 5.471, 22.727], [6.173, 9.584, 19.116], [2.608, 9.521, 19.142], [6.116, 6.726, 24.314], [6.11, 5.474, 22.727], [6.166, 5.658, 20.556], [0.797, 4.344, 21.079], [8.579, 9.037, 16.223], [4.366, 0.183, 24.684], [9.594, 4.363, 19.037], [6.117, 8.199, 22.925], [4.344, 1.575, 20.871], [9.604, 5.475, 22.728], [7.835, 3.011, 19.172], [9.67, 0.468, 20.631], [9.616, 2.95, 22.925], [2.616, 1.476, 24.312], [0.87, 8.267, 19.253], [4.366, 5.432, 24.683], [6.026, 1.884, 19.04], [7.852, 4.324, 21.01], [6.188, 4.416, 18.942], [6.116, 6.254, 16.611], [6.612, 0.001, 15.693], [1.06, 1.302, 15.917], [6.577, 8.161, 14.932], [4.896, 1.586, 12.495], [10.134, 5.577, 16.528], [9.517, 0.705, 16.984], [2.749, 7.024, 18.892], [4.236, 1.088, 14.508], [4.338, 9.461, 14.99], [9.615, 9.652, 18.975], [4.192, 3.157, 17.279], [7.897, 1.585, 20.684], [7.504, 9.35, 15.203], [0.178, 10.471, 9.222], [0.952, 3.396, 17.328], [10.405, 3.436, 15.138], [8.235, 9.934, 13.894], [5.276, 9.509, 12.741], [2.849, 7.502, 15.246], [6.152, 2.453, 15.716], [1.068, 2.826, 15.879]]}, "structure_after_r2SCAN": {"cell_angstrom": [10.5, 10.5, 30.0], "elements": "Si O O O O O O Si O Si O O Si O Si Si O O O O O O O Si O Si Si Si O Si O O Si O Si O O O Si Si O O O O O O Si Si O O O O O O Si Si O O O O O Si Si O O O O Si O Si O Si O Hf Hf O Hf Hf Hf O O Hf Hf O O Hf Hf O Hf O O O O O O O Hf O Hf Hf O O O Hf O O O O O O Hf O O Hf O O O Hf O O O Hf O O O Hf O Hf O O O O O O O Hf Hf O Hf Hf O O O O La O O O La La La O O La O O O P O O O O O O La P", "tags": "0001010101010001011001101010100111000001011010011110001100101100101111101222212122212212112121222111122122112211111112222221122111212121122121111111111111111111111111", "positions_angstrom": [[4.192, 7.309, 6.381], [10.113, 2.678, 7.057], [5.676, 0.878, 5.259], [5.037, 4.335, 11.682], [7.445, 2.252, 6.765], [5.002, 5.907, 9.853], [2.158, 2.069, 6.536], [6.116, 8.359, 11.848], [2.629, 6.923, 6.154], [1.571, 0.526, 9.827], [1.363, 6.406, 8.482], [0.497, 4.706, 10.519], [7.486, 5.762, 8.716], [6.693, 7.176, 8.602], [5.198, 10.013, 6.078], [9.15, 0.21, 9.603], [8.448, 8.192, 6.515], [7.41, 5.212, 10.273], [2.254, 8.015, 12.73], [10.499, 6.681, 6.114], [5.989, 3.708, 5.391], [2.698, 3.455, 11.344], [0.645, 7.447, 10.681], [3.377, 1.341, 7.331], [1.085, 6.263, 14.485], [1.363, 6.176, 6.854], [3.523, 7.058, 16.593], [5.959, 2.256, 6.141], [6.066, 6.729, 12.135], [1.162, 3.162, 7.217], [6.44, 9.789, 7.099], [10.413, 6.82, 18.43], [1.267, 6.101, 10.063], [7.118, 6.825, 18.337], [8.837, 1.728, 7.362], [5.156, 6.067, 6.022], [8.263, 9.516, 8.918], [6.666, 4.734, 7.761], [5.213, 7.354, 9.219], [4.384, 4.054, 15.677], [4.788, 8.552, 5.475], [1.991, 9.822, 10.841], [2.752, 5.904, 10.669], [4.737, 2.256, 7.241], [10.394, 9.13, 12.416], [1.644, 3.34, 8.773], [6.424, 5.077, 6.167], [8.872, 9.63, 12.332], [7.738, 8.616, 11.806], [5.65, 4.468, 14.771], [3.202, 3.284, 14.804], [8.926, 6.031, 8.032], [8.643, 1.626, 8.969], [3.774, 10.405, 6.747], [6.008, 5.504, 11.08], [2.425, 6.807, 13.85], [4.245, 7.67, 7.979], [7.83, 5.786, 5.667], [5.359, 8.49, 10.366], [1.404, 4.589, 6.531], [7.297, 2.338, 13.002], [1.223, 8.607, 11.663], [8.938, 6.659, 6.522], [8.978, 0.225, 6.75], [4.963, 7.924, 16.745], [2.813, 1.052, 8.829], [3.748, 5.425, 16.288], [1.39, 3.335, 10.371], [0.98, 1.801, 10.676], [3.429, 4.856, 11.733], [3.219, 5.546, 13.141], [8.029, 9.513, 7.307], [8.848, 9.286, 20.531], [10.531, 1.208, 23.792], [5.283, 9.042, 22.691], [1.784, 7.603, 24.215], [7.032, 1.207, 23.792], [1.849, 2.77, 18.947], [10.531, 6.458, 23.791], [5.288, 9.322, 20.545], [3.533, 7.925, 22.398], [8.781, 9.045, 22.694], [3.532, 6.455, 23.788], [3.493, 4.064, 18.72], [1.779, 5.162, 24.157], [1.782, 3.791, 22.689], [10.486, 5.418, 20.05], [8.777, 5.164, 24.164], [3.526, 0.196, 20.106], [1.708, 9.295, 20.52], [8.783, 2.357, 24.218], [8.995, 2.148, 16.708], [7.032, 2.677, 22.403], [2.046, 7.749, 16.806], [8.783, 7.606, 24.218], [5.281, 7.603, 24.217], [8.78, 3.794, 22.692], [1.791, 1.341, 20.43], [8.777, 8.056, 18.922], [6.995, 0.245, 20.071], [10.668, 1.518, 18.552], [3.532, 2.675, 22.397], [5.28, 2.354, 24.216], [5.308, 8.102, 18.869], [8.777, -0.085, 24.167], [10.52, -0.044, 22.207], [8.506, 4.889, 15.654], [5.329, 6.591, 20.228], [1.784, 2.353, 24.216], [3.528, -0.049, 22.206], [3.55, 5.46, 20.09], [8.741, 6.61, 20.324], [5.341, 4.065, 20.502], [5.23, 2.771, 18.83], [3.502, 1.557, 18.568], [1.773, 6.558, 20.201], [8.886, 0.292, 11.188], [1.782, 9.041, 22.69], [10.531, 7.929, 22.403], [7.027, -0.046, 22.206], [1.779, -0.088, 24.159], [5.282, 3.792, 22.69], [3.529, 5.2, 22.205], [7.045, 9.3, 18.638], [3.518, 9.279, 18.669], [7.032, 6.455, 23.791], [7.026, 5.204, 22.205], [7.055, 5.396, 20.034], [1.703, 4.071, 20.551], [8.938, 9.091, 16.165], [5.282, -0.088, 24.162], [10.514, 4.096, 18.489], [7.033, 7.928, 22.403], [5.261, 1.335, 20.344], [10.52, 5.204, 22.206], [8.717, 2.725, 18.705], [10.567, 0.187, 20.136], [10.532, 2.679, 22.403], [3.532, 1.206, 23.789], [1.735, 8.023, 18.805], [5.282, 5.161, 24.161], [6.939, 1.598, 18.496], [8.782, 4.054, 20.477], [7.073, 4.108, 18.472], [6.779, 6.161, 16.007], [6.86, -0.086, 15.638], [2.307, 0.907, 15.329], [7.166, 8.111, 14.651], [5.592, 1.621, 12.17], [10.643, 4.904, 16.114], [10.5, 0.489, 16.513], [3.589, 6.766, 18.406], [5.034, 1.329, 14.192], [4.53, 9.845, 14.978], [10.522, 9.392, 18.476], [5.053, 3.031, 16.737], [8.784, 1.31, 20.2], [7.849, 9.373, 15.139], [0.206, 10.482, 9.11], [1.766, 2.881, 16.788], [11.256, 2.754, 14.595], [8.558, 10.099, 13.876], [5.411, 9.462, 12.752], [3.524, 7.477, 14.855], [7.118, 2.495, 15.24], [2.022, 2.418, 15.332]]}, "run_times": ["melt and quench of 2 cells with the learned potential PET-MAD, 64 runs (166 atoms): 2,518 to 6,995 s each on 4 vCPUs (AMD EPYC, Intel Xeon).", "r²SCAN relaxation, 128 runs (166 atoms): 120 to 967 s each on 16 vCPUs (AMD EPYC, Intel Xeon).", "HSE06 single point, 4 runs (166 atoms): 465 to 1,938 s each on 16 vCPUs (AMD EPYC, Intel Xeon)."]}